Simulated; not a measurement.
{"formula": "Co6ZnIn5", "space_group": "Cmmm", "property": "orbital make-up of the electronic states", "method": {"name": "r²SCAN, with Löwdin's projections of the states", "program": "our DFT code", "known_error": "In our tests on 61 crystals, our DFT code and VASP agreed within 0.05 eV on a centre and 1 point on a share nine times in ten, but another choice of orbitals often changes a share by 10 to 60% of itself, and typically moves a centre by 0.1 eV, or by 0.3 for an early metal's d and 0.7 for a metal's p."}, "notes": ["Our DFT code projects the states on free atoms' orbitals, made orthogonal by Löwdin's method, and our own script averages over energy, so counts and shares are approximate.", "A shell's centre is the mean energy of the middle 80% of its filled states, over all its element's atoms, and its marks are the means around their 10% and 90% points. Its count includes its share of the bonds, so a formally empty shell has one too.", "In our tests against measurement (in arXiv:1505.05245 and arXiv:2007.11150), r²SCAN put the d states of Zn and Cd 1.6 to 3.2 eV too high.", "Energies are from the Fermi level, and states are counted down to −12 eV, or −17 for Zn 3d, In 5s and In 5p. A shell may have gaps between its marks, so its centre is a mean and needn't be a level. Weight in a distant band can pull a mark far out, and the centre too.", "Densities of states are of both spins, and are converged to about 5%, except beside narrow peaks and in dips. Those at the Fermi level are averaged over about 0.1 eV, so beside a steep edge they take in its tail.", "The rest of the states lies in shells that aren't named, such as most elements' outer s, or in no orbital, as between the atoms. Most metals' empty p shells aren't projected on, so their neighbours' counts and shares take in part of that weight.", "These states are calculated without spin–orbit coupling, which would split In 5p.", "The remaining notes are on the crystal's structure and ground state.", "r²SCAN puts the magnetic metals Cr, Fe and Co too low in energy beside many of their compounds, so one that has been made can seem unstable, most of all where that element is among its competing phases.", "r²SCAN can give a metal moments that are too large, or that the real one lacks, and can choose the wrong order."], "structure": {"cell": {"a": 4.312, "b": 12.947, "c": 6.361}, "sites": [["Co", "4k", 0, 0, 0.2433], ["Co", "8n", 0, 0.3367, 0.2445], ["Zn", "2b", 0.5, 0, 0], ["In", "2c", 0.5, 0, 0.5], ["In", "4i", 0, 0.1643, 0], ["In", "4j", 0, 0.1679, 0.5]], "relaxed_in": "r²SCAN", "starting_structure": "a guess, made by putting other elements into a known structure and scaling its cell"}, "values": {"filled_shells": {"Co 3d": {"electrons_per_atom": 8.0, "centre_eV": -1.95, "lower_mark_eV": -3.5, "upper_mark_eV": -0.7}, "Zn 3d": {"electrons_per_atom": 10.0, "centre_eV": -7.34, "lower_mark_eV": -7.6, "upper_mark_eV": -6.9}, "In 5s": {"electrons_per_atom": 1.1, "centre_eV": -6.76, "lower_mark_eV": -9.8, "upper_mark_eV": -3.3}, "In 5p": {"electrons_per_atom": 2.5, "centre_eV": -4.06, "lower_mark_eV": -8.2, "upper_mark_eV": -1.2}}, "states_at_the_fermi_level_per_eV_per_atom": 0.35, "mean_states_per_eV_per_atom_in_ranges_from_the_fermi_level": {"−1.5 to 0 eV": 1.2, "−0.3 to 0 eV": 0.42, "0 to 0.3 eV": 0.34, "0 to 1.5 eV": 0.55}, "shares_at_the_fermi_level_percent": {"Co 3d": 76, "In 5p": 12, "In 5s": 1, "the rest": 10}, "states_at_the_fermi_level_per_eV_per_atom_of_its_element": {"Co 3d": 0.54, "Zn 3d": 0.012, "In 5s": 0.011, "In 5p": 0.1}}, "ground_state": {"method": "r²SCAN", "program": "our DFT code", "energy_above_hull_meV_per_atom": 198, "magnetic_order": "antiferromagnetic"}, "notes_on_the_results": {"notes": ["Within 1.5 eV of the Fermi level the density of states, per eV and atom and averaged over about 0.1 eV, is highest (2.33) at −1.25 eV. It stays above half of that from −1.63 to −0.93 eV, which reaches beyond those 1.5 eV. Within 1.5 eV of the Fermi level it is lowest (0.32) at +0.15 eV."]}, "run_times": {"this_property": ["Our DFT code, r²SCAN single point with density of states (24 atoms, 144 k-points, 825-point k-mesh for the density of states, spin-polarised): 1.7 min on 16 vCPUs (AMD EPYC)."]}}